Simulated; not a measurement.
{"formula": "Ce6OsBr10", "space_group": "P-1", "property": "electric field gradients and quadrupole couplings", "method": {"name": "r²SCAN+U (U = 1 eV on Ce)", "program": "dft", "known_error": "These runs use the DFT code's usual PAW data, as the ground state did."}, "notes": ["The gradients are for atoms at rest. Vzz is the tensor's principal value of largest size. A coupling is the size of eQVzz/h, for the isotope's tabulated quadrupole moment Q (Stone, IAEA, INDC(NDS)-0833, 2021). A site's number counts its element's sites in the structure's order.", "Spin–orbit coupling is left out, which can move the gradients at and beside Ce and Os. In our tests it moved some heavy elements' by next to nothing, and Bi's in Bi₂Se₃ by over half.", "We haven't compared a gradient at Os with measurement, so the known error doesn't cover it.", "The gradients are those of the magnetic state, whose order, uneven filling of the orbitals or slight distortion can give a site a gradient or an asymmetry that the structure's symmetry forbids. Where it makes a site's atoms differ, the largest is given. An NQR line leaves out the hyperfine field of that order, which would split it.", "The gradient at Os depends on how its open d shell is filled, which spin–orbit coupling, left out here, can change. In our tests on four salts of Fe with nearly degenerate d orbitals, the splittings were mostly 1.6 to 3 times too large.", "The remaining notes are on the crystal's structure and ground state.", "In our tests on UO₂, CeO₂ and CeF₃, the gap in r²SCAN+U was about 1 to 3 eV too narrow (against the measured gaps in Chen and Kaltsoyannis, J. Phys. Chem. C 126, 11426, 2022; Lukens et al., Chemical Science, 2023; and Itoh et al., Journal of Luminescence, 2009).", "r²SCAN+U can choose the wrong magnetic order, or give one to a crystal that really has none."], "caution": "Some of these results are doubtful; see the notes after them.", "values": {"sites": {"Ce1": {"Vzz_1e21_V_per_m2": null}, "Ce2": {"Vzz_1e21_V_per_m2": null}, "Ce3": {"Vzz_1e21_V_per_m2": null}, "Os": {"Vzz_1e21_V_per_m2": -55.4, "asymmetry": 0.1, "Vzz_axis": "towards a neighbouring Ce", "isotope": "189Os", "quadrupole_coupling_size_MHz": 1151, "highest_NQR_line_MHz": 577}, "Br1": {"Vzz_1e21_V_per_m2": -8.7, "asymmetry": 0.96, "isotope": "79Br", "quadrupole_coupling_size_MHz": 65.0, "highest_NQR_line_MHz": 37.2}, "Br2": {"Vzz_1e21_V_per_m2": 2.69, "asymmetry": 0.18, "isotope": "79Br", "quadrupole_coupling_size_MHz": 20.1, "highest_NQR_line_MHz": 10.1}, "Br3": {"Vzz_1e21_V_per_m2": -8.93, "asymmetry": 0.8, "isotope": "79Br", "quadrupole_coupling_size_MHz": 66.7, "highest_NQR_line_MHz": 36.8}, "Br4": {"Vzz_1e21_V_per_m2": -4.65, "asymmetry": 0.18, "isotope": "79Br", "quadrupole_coupling_size_MHz": 34.7, "highest_NQR_line_MHz": 17.4}, "Br5": {"Vzz_1e21_V_per_m2": 4.86, "asymmetry": 0.91, "isotope": "79Br", "quadrupole_coupling_size_MHz": 36.3, "highest_NQR_line_MHz": 20.5}}}, "structure": {"cell": {"a": 7.762, "b": 9.519, "c": 9.509, "alpha": 109.54, "beta": 97.29, "gamma": 106.93}, "sites": [["Ce", "2i", 0.0257, 0.7007, 0.9025], ["Ce", "2i", 0.1272, 0.0485, 0.7581], ["Ce", "2i", 0.3812, 0.1519, 0.1994], ["Os", "1a", 0, 0, 0], ["Br", "2i", 0.0904, 0.3712, 0.8295], ["Br", "2i", 0.1925, 0.7348, 0.6392], ["Br", "2i", 0.2551, 0.0839, 0.4614], ["Br", "2i", 0.3648, 0.4701, 0.2826], ["Br", "2i", 0.45, 0.8251, 0.0782]], "relaxed_in": "r²SCAN+U (U = 1 eV on Ce)", "starting_structure": "a guess, made by putting other elements into another crystal's structure, and relaxing or resizing it with learned potentials"}, "ground_state": {"method": "r²SCAN+U", "program": "dft", "energy_above_hull_meV_per_atom": 0, "magnetic_order": "antiferromagnetic", "kind_of_order_is_decided_in_this_method": false}, "notes_on_the_results": {"notes": ["In 10²¹ V/m², Vzz comes out as +2.51 (asymmetry 0.72) at Ce1, +3.73 (asymmetry 0.58) at Ce2 and −10.0 (asymmetry 0.48) at Ce3. That isn't given as a value, since the f shell may be partly filled, and this calculation can't be relied on for which of its orbitals are filled.", "By Löwdin's projections in the DFT code, Os's d orbitals hold 7.01 electrons, and dxy + dx²−y² − (dxz + dyz)/2 − dz² is −0.01, with z along the axis of Vzz. These counts move charge from anions to cations, so they compare only between sites with like neighbours, and to about 0.03 electron. A positive imbalance makes Vzz more positive, but uneven p orbitals, which aren't counted, often outweigh it.", "Where the asymmetry is near 1, Vzz's sign and axis say little.", "The remaining notes are on the crystal's structure and ground state.", "The magnetic order is undecided, since the lowest states are too close to rank with confidence.", "The gap depends on the order: in r²SCAN+U and on the same k-points, another state, with a net moment of 8.0 μB per formula unit, has a gap that is 0.13 eV narrower.", "The electrons with a U may settle in several states, and this is the lowest that a search found in this cell."]}, "run_times": {"this_property": ["r²SCAN+U single point with electric field gradients (34 atoms, 48 k-points, spin-polarised): 6.9 min on 16 vCPUs (Intel Xeon).", "r²SCAN+U single point (34 atoms, 48 k-points, spin-polarised): 19 min on 16 vCPUs (Intel Xeon).", "Together these used 6.9 vCPU-hours."]}}